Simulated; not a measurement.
{"formula": "YSc3", "space_group": "Pmmn", "property": "magnetic ground state among collinear orders", "method": {"name": "r²SCAN", "program": "dft", "known_error": "On metals with no moment on V to Ni or in an f shell in our tests, it told rightly whether a magnet has a net moment or is an antiferromagnet in 4 of 7, gave moments to 7 of 18 that have no magnetic order, and made weak magnets' moments several times too large. Its competing phases and elements may have used any of our builds. Put on one zero, their energies agreed within 0.13 meV per atom in nine of ten, but about one magnetic run in fifty ended in another state."}, "notes": ["The moments are spins alone, and a site's is that within a sphere whose radius is about 0.4 of its atom's shortest bond.", "A label such as Sc1 counts that element's sites, in the structure's order.", "r²SCAN can give a metal moments that are too large, or that the real one lacks, and can choose the wrong order."], "caution": "Some of these results are doubtful; see the notes after them.", "values": {"magnetic_order": "ferromagnetic", "kind_of_order_is_decided_in_this_method": true, "net_moment_μB_per_formula_unit": 2.75, "magnetisation_T": 0.3, "site_moments_μB": {"Y": 0.31, "Sc1": 0.49, "Sc2": 0.47}, "spin_polarisation_at_fermi_level_percent": -11, "list_of_orders": [{"order": "parallel spins", "energy_meV_per_magnetic_atom": 0}, {"order": "spins opposed in none of the Sc1–Sc2 pairs at 3.29 Å, half of the Sc2–Sc2 pairs at 3.33 Å, 1/4 of the Sc1–Y pairs at 3.39 Å, none of the Sc1–Sc2 pairs at 3.49 Å and half of the Sc1–Y pairs at 4.73 Å", "energy_meV_per_magnetic_atom": 11.3}, {"order": "spins opposed in none of the Sc1–Sc2 pairs at 3.29 Å, none of the Sc2–Sc2 pairs at 3.33 Å and all of the Sc1–Sc2 pairs at 3.49 Å (0.1 μB on Y)", "energy_meV_per_magnetic_atom": 13.5}, {"order": "spins opposed in all of the Sc1–Sc2 pairs at 3.29 Å, all of the Sc2–Sc2 pairs at 3.33 Å and none of the Sc1–Sc2 pairs at 3.49 Å (0.1 μB on Y and 0.2 μB on Sc)", "energy_meV_per_magnetic_atom": 30}]}, "structure": {"origin_choice": 2, "cell": {"a": 5.459, "b": 6.76, "c": 5.867}, "sites": [["Y", "2a", 0.25, 0.25, 0.1609], ["Sc", "2b", 0.25, 0.75, 0.1815], ["Sc", "4e", 0.25, 0.0018, 0.662]], "relaxed_in": "r²SCAN", "starting_structure": "a calculated one from the Alexandria database"}, "ground_state": {"method": "r²SCAN", "program": "dft", "energy_above_hull_meV_per_atom": 26}, "notes_on_the_results": {"notes": ["By their coarse meshes of k-points, the list's energies can be several meV off.", "The polarisation is averaged over about 0.1 eV, and is negative since it favours the minority spin.", "This is the lowest state found from 26 collinear starts. The list's distances and energies, per Y or Sc atom, are from rougher runs with fewer k-points, on the structure relaxed from parallel spins. With the two compared states relaxed and with the full k-points, the best other state lies 11.0 meV per Y or Sc atom higher. The list leaves out further states, from +16.6 up."]}}